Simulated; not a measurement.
{"formula": "Nb3Ru3Ge2Si", "space_group": "P31m", "property": "optical response and colour of a metal", "method": {"name": "r²SCAN", "program": "dft", "known_error": "In our tests on 21 metals, its reflectance near 633 nm missed the measured one by 4 percentage points in the median, but by 19 to 28 in copper, TiN and AuAl₂, and in an earlier test by 38 in VN."}, "notes": ["The spectrum is that of independent particles, without local fields or spin–orbit coupling. The free electrons' damping isn't calculated, but taken as 0.1 eV. The transitions between bands are smeared by 0.1 eV, and their lifetimes, which would smooth peaks and dips, are left out.", "A reflectance is a flat surface's at normal incidence, and the colour is that of its mirror reflection in daylight. They and ε are means over polarisations. The film is free-standing and has that mean ε, and the sunlight is AM1.5G. The sphere is far smaller than the wavelength, and a value for a range is a mean over photon energy.", "The lowest plasmon is taken as the first energy at which ε₁ rises through zero with an ε₂ under 2, or under 5 if that zero is sharp. The strongest peak of energy loss can lie far higher. Over 8 eV ε₁ often grazes zero, so the plasmon can be many eV wide, and another zero could have counted. Its energy hasn't been tested against measurement."], "values": {"unscreened_plasma_energy_of_free_electrons_eV": 2.76, "least_unscreened_plasma_energy_over_polarisations_eV": 1.93, "polarisation_of_plasmon_and_onset": "along c", "lowest_plasmon_eV": 21.34, "interband_onset_eV": null, "reflectance_percent": {"450 nm": 55, "550 nm": 60, "633 nm": 56, "650 nm": 55}, "permittivity_at_633_nm": {"ε1": 13, "ε2": 30}, "interband_ε2": {"0.5 eV": 71, "0.75 eV": 50, "1 eV": 35, "1.25 eV": 31, "1.5 eV": 27, "2 eV": 30, "3 eV": 20, "5 eV": 10}, "colour_CIELAB": {"L*": 81, "a*": -4, "b*": 2, "C*": 5}, "sunlight_absorbed_by_an_opaque_piece_percent": 42, "daylight_through_a_10_nm_film_percent": 13, "width_of_hyperbolic_range_eV": 0.0, "absorption_of_a_small_sphere_in_water_um2_per_um3": {"400 to 700 nm": 9.4, "700 to 1350 nm": 3.8}, "mean_interband_ε2_from_800_to_2500_nm": 41}, "structure": {"cell": {"a": 6.494, "c": 3.737}, "sites": [["Nb", "3c", 0.4137, 0, 0], ["Ru", "3c", 0.7579, 0, 0.4468], ["Ge", "2b", "1/3", "2/3", 0.5026], ["Si", "1a", 0, 0, 0.9448]], "relaxed_in": "r²SCAN", "starting_structure": "a guess, made by putting other elements into another crystal's structure, and relaxing or resizing it with learned potentials"}, "ground_state": {"method": "r²SCAN", "program": "dft", "energy_above_hull_meV_per_atom": 0, "magnetic_order": "none"}, "notes_on_the_results": {"notes": ["The free electrons' plasma energy is 2.76 eV (1.9 across c and 3.9 along c). The plasmon is given for light polarised along c, where the crystal conducts best. That polarisation's ε₁ first rises through zero at 0.69 eV, but with an ε₂ of 39 that is too damped to count as a plasmon. The lowest zero that is sharp, or has little loss, is the plasmon at 21.34 eV.", "Up to 8 eV, the mean ε₂ of the transitions between bands has local peaks of 71 at 0.6 eV and 35 at 2.3 eV. For light polarised along c, the ε₂ of the transitions between bands is already over 1 at 0.3 eV, the lowest energy that is looked at, so no onset is given. A clear window, in which it stays under 1 just above the plasmon, is looked for only where the plasmon lies under 5 eV.", "At 633 nm, depending on the polarisation, it reflects 57% across c and 53% along c, a contrast of 4 points.", "The absorption of a small sphere of it in water has no strong, clear peak between 0.5 and 5 eV, but rises to 52 μm² per μm³ by 5 eV. The sphere's plasmon needs ε₁ near −3.5 and a small ε₂.", "From 2.38 eV to 3.37 eV, ε₁ is negative for one polarisation and positive for another, and that is the widest of several such stretches. But to count as hyperbolic it has to be larger in size than ε₂ in both, and no such range is 0.05 eV wide. Within that stretch it comes nearest at 3.25 eV, where ε is −4.1 + 20i across c and 4.6 + 23i along c."]}, "run_times": {"this_property": ["r²SCAN single point with independent-particle optics (9 atoms, 588 k-points, 132 bands, k·p interpolation between the k-points): 83 s on 4 vCPUs (AMD EPYC)."]}}